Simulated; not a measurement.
{"formula": "LaCoGe3", "space_group": "I4mm", "property": "orbital make-up of the electronic states", "method": {"name": "r²SCAN, with Löwdin's projections of the states", "program": "our DFT code", "known_error": "In our tests on 61 crystals, our DFT code and VASP agreed within 0.05 eV on a centre and 1 point on a share nine times in ten, but another choice of orbitals often changes a share by 10 to 60% of itself, and typically moves a centre by 0.1 eV, or by 0.3 for an early metal's d and 0.7 for a metal's p."}, "notes": ["Our DFT code projects the states on free atoms' orbitals, made orthogonal by Löwdin's method, and our own script averages over energy, so counts and shares are approximate.", "A shell's centre is the mean energy of the middle 80% of its filled states, over all its element's atoms, and its marks are the means around their 10% and 90% points. Its count includes its share of the bonds, so a formally empty shell has one too.", "Energies are from the Fermi level, and states are counted down to −12 eV, or −17 for La 5d, Ge 4s and Ge 4p. A shell may have gaps between its marks, so its centre is a mean and needn't be a level. Weight in a distant band can pull a mark far out, and the centre too.", "Densities of states are of both spins, and are converged to about 5%, except beside narrow peaks and in dips. Those at the Fermi level are averaged over about 0.1 eV, so beside a steep edge they take in its tail.", "The rest of the states lies in shells that aren't named, such as most elements' outer s, or in no orbital, as between the atoms. Most metals' empty p shells aren't projected on, so their neighbours' counts and shares take in part of that weight.", "The d shell of La is wide enough to take in part of the neighbours' states, so its weight in the filled states and at the Fermi level can be too high.", "The f shell of La is empty in the free atom, so its count is mixed in from other states, and its weight in the filled states and at the Fermi level depends much on the projection."], "structure": {"cell": {"a": 4.342, "c": 9.855}, "sites": [["La", "2a", 0, 0, 0], ["Co", "2a", 0, 0, 0.334], ["Ge", "2a", 0, 0, 0.5668], ["Ge", "4b", 0, 0.5, 0.2415]], "relaxed_in": "r²SCAN", "starting_structure": "a measured one from the Crystallography Open Database"}, "values": {"filled_shells": {"La 5d": {"electrons_per_atom": 2.2, "centre_eV": -3.29, "lower_mark_eV": -9.0, "upper_mark_eV": -0.8}, "La 4f": {"electrons_per_atom": 0.2, "centre_eV": -1.77, "lower_mark_eV": -5.8, "upper_mark_eV": -0.2}, "Co 3d": {"electrons_per_atom": 8.0, "centre_eV": -1.83, "lower_mark_eV": -3.5, "upper_mark_eV": -0.8}, "Ge 4s": {"electrons_per_atom": 1.4, "centre_eV": -8.56, "lower_mark_eV": -11.2, "upper_mark_eV": -4.0}, "Ge 4p": {"electrons_per_atom": 2.6, "centre_eV": -3.33, "lower_mark_eV": -7.7, "upper_mark_eV": -1.1}}, "states_at_the_fermi_level_per_eV_per_atom": 0.35, "mean_states_per_eV_per_atom_in_ranges_from_the_fermi_level": {"−1.5 to 0 eV": 0.63, "−0.3 to 0 eV": 0.36, "0 to 0.3 eV": 0.36, "0 to 1.5 eV": 0.42}, "shares_at_the_fermi_level_percent": {"Co 3d": 36, "Ge 4p": 35, "La 5d": 12, "Ge 4s": 7, "La 4f": 6, "the rest": 5}, "states_at_the_fermi_level_per_eV_per_atom_of_its_element": {"La 5d": 0.21, "La 4f": 0.099, "Co 3d": 0.63, "Ge 4s": 0.04, "Ge 4p": 0.21}}, "ground_state": {"method": "r²SCAN", "program": "our DFT code", "energy_above_hull_meV_per_atom": 0, "magnetic_order": "none"}, "notes_on_the_results": {"notes": ["Within 1.5 eV of the Fermi level the density of states, per eV and atom and averaged over about 0.1 eV, is highest (1.35) at −1.15 eV. It stays above half of that from −1.33 to −0.98 eV. Within 1.5 eV of the Fermi level it is lowest (0.24) at +0.70 eV."]}, "run_times": {"this_property": ["Our DFT code, r²SCAN single point with density of states (5 atoms, 9×9×9 k-mesh, 17×17×17 k-mesh for the density of states): 44 s on 4 vCPUs (AMD EPYC)."]}}